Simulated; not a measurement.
{"title": "Selective deposition: a molecule's loss from a full layer of aniline on amorphous Al₂O₃ with 7.2 OH per nm², by heat", "notation": "A star marks what is bound to the surface. Where an atom or a bond is called the face's, it may be the layer's.", "scope": "Only a few sorts of loss were searched, and “the by-product” is whatever leaves the layer. The molecule's going back as it came isn't among them. A step that takes a proton of the face's was tried only for a molecule with one nearby. No other isomer of what leaves was searched.", "series": [{"series": "Selective deposition: a molecule's loss from a layer of aniline on each surface, by heat", "what_changes": "the surface"}, {"series": "Selective deposition: a molecule's loss from a layer of each inhibitor on amorphous Al₂O₃ with 7.2 OH per nm², by heat", "what_changes": "the inhibitor"}], "method": {"slab": "The slab was cut from a glass that the learned potential PET-MAD-S 1.6 quenched from the melt, and that r²SCAN+rVV10 relaxed to zero stress. Its lower part is held, and carries three split water molecules. That potential placed the water, and annealed the slab, and r²SCAN+rVV10 then chose among several forms. It carries a layer of C₆H₆N from aniline, held by N–Al bonds, in place of some of the face's OH (aniline + OH* → C₆H₆N* + H₂O), with 5 in the cell, or 4.5 per nm². Learned potentials proposed that packing, and it's full by our own criterion. For each sort of loss up to three molecules were tried, from the half that the potential finds better held (or the nearest pairs, for a disulfide), and the easiest is given. A weaker one may go sooner, and the last ones later. For this record DFT relaxed all but the 52 held atoms of the slab's 166 (Al₃₆C₃₀H₃₉N₅O₅₆), in a periodic cell of 10.36 by 10.70 Å at 90° (1.11 nm²) that is 32.5 Å high.", "dft": "Plane-wave PAW DFT, with a cutoff of 540 eV (around which the plane waves fade out), the Γ point alone, Gaussian smearing of 0.01 eV and a dipole correction. Each gas is one molecule in a box, at the same cutoff. Structures were converged on r²SCAN+rVV10's own forces, to 0.03 eV/Å unless a doubt says otherwise, by our optimiser, in which a learned potential only chooses the next point. Each energy is then a single point with a search for lower electronic states, magnetic ones included. The values in HSE06-D3(BJ), optB88-vdW, rev-vdW-DF2 and ωB97M-V are such single points on r²SCAN+rVV10's structures, and not those methods' own minima or saddles.", "search_for_reactions": "The sorts of reaction were chosen by rule, from the molecule's groups and the face's sites. Each was searched with the potential PET-MAD (PET-MAD-S 1.6, learned from r²SCAN without spin), with D3(BJ) added, from many conformers at a few sites of each kind, by climbing from half-made bonds and by driving them. DFT followed the likeliest paths of the likeliest sorts, going by their tops and by how firmly their products are held. A product is its own path's, and a lower one may lie at another site. A saddle has a negative curvature in DFT, and was followed down on both sides. No barrier was searched for between the layer and a path's own start. A lower path, or another reaction altogether, may exist.", "warnings": "The optimiser's points go through the program's interface for dynamics, which can warn of a trajectory's energy whenever the search jumps to an unrelated structure. A real change of electronic state at a given structure shows against its single point, and is then listed as a doubt.", "states": "All of these are r²SCAN+rVV10's, unless a key names another method. An atom's number is its place in the cell, and a bonded neighbour is any atom within about 1.3 times the sum of the covalent radii, which at a saddle can be a mere contact. Energies count from the surface before the step, with any arriving gas far away. An imaginary wavenumber is from DFT's curvature along a direction that the optimiser's model gave, so its size is a lower limit. A slab's gap and edges are those of the whole thin slab at its k-points, surface states and underside included, so they aren't the material's own. Where a molecule has no bound empty level, its LUMO is a state of its box. The dipole is the whole cell's, and is positive where its positive end is on top. Lists of vibrations hold the other atoms still, and so can give a smaller imaginary one. Positions are those of the molecule and the atoms that hold it, with the vacuum along +z."}, "known_errors": ["This method's transition states missed our check against measurements: r²SCAN+rVV10 put 18 of 19, mostly of small molecules on silicon and metals, lower against the gas than experiments do, and was off by 0.38 eV on average (76% of their mean size, or 3.7 decades in a rate at 250 °C), and rev-vdW-DF2 by 0.30 eV (59%). A second check judged r²SCAN+rVV10's mean errors by pass marks that we fixed beforehand. Its measurements are mostly of small molecules, and its desorptions mostly of weakly bound ones, near 200 K. The 55 free-energy barriers to desorption from metals were 22% off, mostly too high, which passes, but is no better than guessing one value for all (rev-vdW-DF2 was 30% off, mostly too low, and misses). Without Au and Ag r²SCAN+rVV10's error is 32%, which would miss. The 31 on bare oxides and graphite were 18% off, which passes (rev-vdW-DF2 was 29% off, and misses). The 20 prefactors of desorption were 1.5 decades off, mostly too high, which only just passes, but is no better than guessing one value for all. The 16 free-energy barriers to a first reaction on metals were 26% off, mostly too low, which misses (rev-vdW-DF2 was 26% off, mostly too low, and misses). The 14 free-energy barriers to a layer's decomposition on metals were 51% off, mostly too high, which misses, and is no better than guessing one value for all (rev-vdW-DF2 was 50% off, and misses). The worst was four times too high, in a perfect layer that left its fragments no free site, and 3 more layers gave no value. The 10 chances that a precursor reacts at a collision were 4.2 decades off, too high in 8, which misses, and is no better than guessing one value for all (rev-vdW-DF2 was 4.0 decades off, too high in 8, and misses). About half of those references are our estimates from the dose that saturates a face, whereas the calculation is for its best site. The 12 chances that H₂ or CH₄ reacts at a collision with a metal were 1.6 decades off, too high in 12, which passes (rev-vdW-DF2 was 1.0 decades off, too high in 10, and passes). The 43 full layers' densities were 27% off, which misses. On metals the outcome was right for 42 of 43 molecules that react on heating, and 18 of 27 that leave whole, which misses. Another 5 of its slowest cases hadn't ended. No rate was checked for a precursor of Mo, Ru or Hf, on a native oxide, or for any precursor on a layer.", "Outside the rates, energies are electronic ones, extrapolated to no smearing, with no zero-point, thermal or entropy terms and no spin–orbit coupling. They hold for this slab and coverage, and the slab's size wasn't varied for this case.", "The layer is one small, perfect patch, and its neighbours' rearranging adds noise to every energy. A molecule beside a gap, a step or an earlier loss may go much sooner. One that has made further bonds to the face or to its neighbours, which this layer leaves out, may go much later.", "These are calculated steps on ideal slabs, and no forecast of whether or where a film grows, even where the methods agree. A rule that we built on such steps called 22 of 50 published cases of selective deposition rightly (44%), where always saying “no selectivity” gets 25.", "The Al₂O₃ slab isn't in its lowest form. The values here count from the slab as it was prepared, unless they say otherwise."], "doubts": ["This is one patch of 1.1 nm² of one glass, whose sites differ from each other and from other patches'.", "Some of these results are doubtful; see the notes after them."], "reactions": [{"sort": "leaving with a proton of the face's", "equation": "C₆H₆N* + H* → aniline", "reacting_bonds": {"where_the_path's_search_began": "with the proton of an OH bonded to two Al, for the third molecule that was tried", "bonds_to_form": ["H100–N102"], "bonds_to_break": ["O69–H100"], "bonds_free_to_break_or_stay": ["N102–Al74"]}, "outcome": "One saddle was found on the path.", "values": [{"quantity": "energy of the highest saddle, from the surface before it", "eV": {"r²SCAN+rVV10": 0.21, "HSE06-D3(BJ)": 0.21, "optB88-vdW": 0.16, "rev-vdW-DF2": 0.16, "ωB97M-V": 0.24}, "agreement": "The slab's 5 methods with dispersion agree on the sign, and span 0.08 eV, or 38% of r²SCAN+rVV10's value."}, {"quantity": "reaction energy with all the products on the surface, from the surface before it", "eV": {"r²SCAN+rVV10": -0.53, "HSE06-D3(BJ)": -0.57, "optB88-vdW": -0.52, "rev-vdW-DF2": -0.49, "ωB97M-V": -0.64}, "agreement": "The slab's 5 methods with dispersion agree on the sign, and span 0.15 eV, or 28% of r²SCAN+rVV10's value."}, {"quantity": "reaction energy with the by-product in the gas, from the surface before it", "eV": {"r²SCAN+rVV10": 1.11, "HSE06-D3(BJ)": 1.11, "optB88-vdW": 1.31, "rev-vdW-DF2": 1.03, "ωB97M-V": 1.23}, "agreement": "The slab's 5 methods with dispersion agree on the sign, and span 0.28 eV, or 25% of r²SCAN+rVV10's value."}, {"quantity": "desorption energy of the by-product, which includes the surface's relaxation afterwards, with no barrier searched for", "eV": {"r²SCAN+rVV10": 1.64, "HSE06-D3(BJ)": 1.68, "optB88-vdW": 1.83, "rev-vdW-DF2": 1.52, "ωB97M-V": 1.86}, "agreement": "The slab's 5 methods with dispersion agree on the sign, and span 0.34 eV, or 21% of r²SCAN+rVV10's value."}], "states": [{"state": "the path's start", "is": "a minimum", "energy_eV": 0.0, "lengths_Å": {"H100–N102": 3.11, "O69–H100": 1.03, "N102–Al74": 1.82}}, {"state": "the saddle", "is": "a saddle", "energy_eV": 0.21, "lengths_Å": {"H100–N102": 1.53, "O69–H100": 1.13, "N102–Al74": 1.94}, "angles_deg": {"O69–H100–N102": 175, "Al74–N102–H100": 105}, "imaginary_wavenumber_per_cm": 356, "bonded_neighbours_Å": {"O69": "H100 1.13, Al79 1.78, Al68 1.79", "Al74": "O89 1.80, O76 1.86, O78 1.90, N102 1.94, N128 2.08", "H100": "O69 1.13", "N102": "H109 1.02, C103 1.42, Al74 1.94"}, "bader_charges_e": {"O69": -1.58, "Al74": 2.56, "H100": 0.6, "N102": -1.43}, "gap_eV": {"r²SCAN+rVV10": 2.48, "HSE06-D3(BJ)": 3.1}, "dipole_e_Å": -0.28}, {"state": "the path's end", "is": "a minimum", "energy_eV": -0.53, "lengths_Å": {"H100–N102": 1.03, "O69–H100": 3.55, "N102–Al74": 2.0}, "bonded_neighbours_Å": {"O69": "Al79 1.69, Al68 1.71", "Al74": "O89 1.77, O76 1.83, O78 1.87, N102 2.00, N128 2.05", "H100": "N102 1.03", "N102": "H109 1.02, H100 1.03, C103 1.45, Al74 2.00"}, "bader_charges_e": {"O69": -1.68, "Al74": 2.56, "H100": 0.43, "N102": -1.29}, "gap_eV": {"r²SCAN+rVV10": 2.86, "HSE06-D3(BJ)": 3.51}, "dipole_e_Å": 0.03}, {"state": "the surface after the step", "is": "a minimum", "bonded_neighbours_Å": {"O69": "Al79 1.69, Al68 1.70", "Al74": "O89 1.75, O76 1.83, O78 1.89, O67 1.90, N128 2.00"}, "bader_charges_e": {"O69": -1.69, "Al74": 2.57}, "gap_eV": {"r²SCAN+rVV10": 2.39, "HSE06-D3(BJ)": 3.03}, "band_edges_from_the_vacuum_eV": {"r²SCAN+rVV10": {"highest_filled": -4.79, "lowest_empty": -2.4}, "HSE06-D3(BJ)": {"highest_filled": -5.18, "lowest_empty": -2.15}}, "dipole_e_Å": -0.43, "other_bonds_since_the_reactants": "O67–Al74 formed"}, {"state": "the leaving gas", "is": "a molecule of C₆H₇N", "lengths_Å": {"H100–N102": 1.01}, "bonded_neighbours_Å": {"H100": "N102 1.01", "N102": "H100 1.01, H109 1.01, C103 1.39"}, "bader_charges_e": {"H100": 0.39, "N102": -1.15}, "homo_lumo_gap_eV": {"r²SCAN+rVV10": 4.29, "HSE06-D3(BJ)": 5.05}}], "vibrations_at_its_top": {"method": "r²SCAN+rVV10, harmonic, with imaginary wavenumbers written as negative", "moving_atoms": "C6H7N", "zero_point_energy_less_the_reactants_eV": -0.07, "wavenumbers_per_cm": [3378, 3189, 3181, 3155, 3150, 3117, 1634, 1617, 1524, 1507, 1490, 1388, 1364, 1278, 1264, 1236, 1196, 1180, 1097, 1055, 1017, 1000, 976, 945, 914, 858, 841, 816, 772, 722, 636, 585, 543, 461, 431, 273, 202, 137, 130, 92, 59, -280]}, "positions_Å": {"the saddle": "Al68 3.47 2.58 13.96; O69 2.67 3.76 15.05; Al74 -0.81 2.62 15.68; O76 -0.75 0.88 15.02; O78 0.19 2.92 14.09; Al79 2.31 5.35 14.33; O89 -1.60 4.18 15.31; H100 1.82 3.44 15.73; N102 0.76 3.03 16.74; C103 1.51 2.27 17.68; C104 1.37 2.47 19.06; C105 2.21 1.84 19.97; C106 3.22 1.00 19.53; C107 3.35 0.77 18.16; C108 2.49 1.37 17.25; H109 0.50 3.90 17.21; H110 0.59 3.14 19.41; H111 2.07 2.02 21.03; H112 3.91 0.53 20.22; H113 4.16 0.13 17.82; H114 2.61 1.17 16.19; N128 -2.52 1.84 16.58", "the surface after the step": "O67 -2.78 2.82 13.42; Al68 3.45 2.64 13.85; O69 2.93 3.88 14.88; Al74 -1.68 2.55 14.94; O76 -1.06 0.84 14.80; O78 0.01 2.90 14.17; Al79 2.38 5.39 14.36; O89 -1.66 4.27 15.29; N128 -2.96 1.78 16.26"}}], "rates": {"about": "Rates are by transition-state theory, from each named method's energies on r²SCAN+rVV10's structures, with a value for each temperature. The spread is the range of the methods' logarithms. rev-vdW-DF2 and optB88-vdW are close kin, so their agreement shows little. Gases are ideal, with their translation, rigid rotation, symmetry number and spin. Calculated vibrations are r²SCAN+rVV10's harmonic ones, of the whole molecule and of the surface's light atoms that it engages. A small imaginary one counts as real, and any under 50 cm⁻¹ is raised to that. Every site is taken to cover 0.2 nm², to match the calculated one, to ignore its neighbours and to trap each molecule that strikes it while it's empty. Desorption follows from that by detailed balance. “At once” marks a constant over kT/h, about 10¹³ s⁻¹, where this theory fails and no spread is given. A reaction's rate is how fast an unreacted site is converted for good, if that were its only reaction. A layer's group that leaves as a molecule counts as lost only once it's in the gas. Tunnelling, other conformers and a weakly bound molecule's free gliding are left out, so the spread isn't the whole error. These are single steps on an ideal face, and not rates of growth.", "celsius": [150, 250, 350, 450], "reactions": [{"equation": "C₆H₆N* + H* → aniline", "vibrations": "calculated", "over_its_transition_state": {"log10_prefactor_per_second_at_250_C": 12.7, "arrhenius_activation_energy_eV_at_250_C": {"r²SCAN+rVV10": 0.15, "rev-vdW-DF2": 0.09, "optB88-vdW": 0.1, "HSE06-D3(BJ)": 0.15, "ωB97M-V": 0.18}, "log10_rate_constant_per_second": {"r²SCAN+rVV10": [11.0, 11.3, 11.6, 11.7], "rev-vdW-DF2": [11.6, 11.8, 12.0, 12.1], "optB88-vdW": [11.6, 11.8, 12.0, 12.1], "HSE06-D3(BJ)": [11.0, 11.3, 11.6, 11.7], "ωB97M-V": [10.7, 11.0, 11.3, 11.5], "spread": [0.9, 0.8, 0.7, 0.6]}}, "log10_reverse_rate_constant_per_second": {"r²SCAN+rVV10": [5.5, 6.8, 7.8, 8.5], "rev-vdW-DF2": [6.6, 7.7, 8.5, 9.1], "optB88-vdW": [6.2, 7.5, 8.3, 8.9], "HSE06-D3(BJ)": [5.0, 6.5, 7.5, 8.2], "ωB97M-V": [3.9, 5.5, 6.7, 7.5], "spread": [2.7, 2.2, 1.8, 1.6]}, "desorption_of_its_by_product": {"log10_prefactor_per_second_at_250_C": 18.8, "arrhenius_activation_energy_eV_at_250_C": {"r²SCAN+rVV10": 1.51, "rev-vdW-DF2": 1.39, "optB88-vdW": 1.7, "HSE06-D3(BJ)": 1.54, "ωB97M-V": 1.73}, "log10_rate_constant_per_second": {"r²SCAN+rVV10": [0.8, 4.2, 6.6, 8.2], "rev-vdW-DF2": [2.2, 5.4, 7.5, 9.1], "optB88-vdW": [-1.5, 2.4, 5.0, 6.9], "HSE06-D3(BJ)": [0.4, 3.9, 6.3, 8.0], "ωB97M-V": [-1.8, 2.1, 4.8, 6.7], "spread": [4.0, 3.3, 2.7, 2.4]}}, "log10_rate_per_site_per_second": {"r²SCAN+rVV10": [0.8, 4.2, 6.6, 8.2], "rev-vdW-DF2": [2.2, 5.4, 7.5, 9.1], "optB88-vdW": [-1.5, 2.4, 5.0, 6.9], "HSE06-D3(BJ)": [0.4, 3.9, 6.3, 8.0], "ωB97M-V": [-1.8, 2.1, 4.8, 6.7], "spread": [4.0, 3.3, 2.7, 2.4]}}]}, "notes_on_the_results": {"doubts": ["The layer is crowded, in that its weakest molecule gains 0.3 eV less than a lone one in r²SCAN+rVV10. Any one molecule's loss can relieve that, so a fast loss may only thin the layer."]}, "run_times": ["r²SCAN+rVV10 relaxation, with the learned potential PET-MAD choosing the steps, 2 runs (152 to 166 atoms): 56 to 169 s each on 16 vCPUs (AMD EPYC).", "r²SCAN+rVV10 single point, with a search for lower electronic states, 6 runs (152 to 166 atoms): 91 to 147 s each on 16 vCPUs (AMD EPYC).", "search for the step's paths with the learned potential PET-MAD and D3(BJ) (166 atoms): 2,011 s on 32 vCPUs (AMD EPYC).", "r²SCAN+rVV10 search for saddles and their ends in the DFT code, with the learned potential PET-MAD choosing the steps (166 atoms): 565 s on 16 vCPUs (AMD EPYC).", "r²SCAN+rVV10 relaxation of a molecule in the DFT code, with the learned potential PET-MAD choosing the steps (14 atoms): 40 s on 8 vCPUs (AMD EPYC).", "r²SCAN+rVV10 single point of a molecule in the DFT code, with a search for lower electronic states (14 atoms): 85 s on 8 vCPUs (AMD EPYC).", "rev-vdW-DF2 single point of a molecule in the DFT code, with a search for lower electronic states (14 atoms): 35 s on 8 vCPUs (AMD EPYC).", "optB88-vdW single point of a molecule in the DFT code, with a search for lower electronic states (14 atoms): 32 s on 8 vCPUs (AMD EPYC).", "HSE06-D3(BJ) single point of a molecule in the DFT code, with a search for lower electronic states (14 atoms): 50 s on 8 vCPUs (AMD EPYC).", "ωB97M-V single point of a molecule in the DFT code, with a search for lower electronic states (14 atoms): 117 s on 8 vCPUs (AMD EPYC).", "rev-vdW-DF2 single point, with a search for lower electronic states (166 atoms): 51 s on 16 vCPUs (AMD EPYC).", "optB88-vdW single point, with a search for lower electronic states (166 atoms): 57 s on 16 vCPUs (AMD EPYC).", "HSE06-D3(BJ) single point, with a search for lower electronic states (166 atoms): 18 s on one H200.", "ωB97M-V single point, with a search for lower electronic states (166 atoms): 33 s on one H200.", "rev-vdW-DF2 single points on 3 structures in the DFT code, with a search for lower electronic states (166 atoms): 156 s on 16 vCPUs (AMD EPYC).", "optB88-vdW single points on 3 structures in the DFT code, with a search for lower electronic states (166 atoms): 163 s on 16 vCPUs (Intel Xeon).", "HSE06-D3(BJ) single points on 3 structures in the DFT code, with a search for lower electronic states (166 atoms): 49 s on one H200.", "ωB97M-V single points on 3 structures in the DFT code, with a search for lower electronic states (166 atoms): 72 s on one H200.", "r²SCAN+rVV10 force constants by finite differences in the DFT code, 7 runs (152 to 166 atoms): 70 to 894 s each on 16 vCPUs (AMD EPYC).", "r²SCAN+rVV10 force constants by finite differences in the DFT code (14 atoms): 608 s on 8 vCPUs (AMD EPYC)."]}